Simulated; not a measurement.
{"formula": "C20H20N6NiO10", "space_group": "P-1", "property": "band gap", "method": {"name": "HSE06, without phonons or spin–orbit coupling", "program": "dft", "known_error": "In our tests on 44 magnetic insulators of 3d metals, HSE06 missed the measured gap, mostly an edge of absorption, by 0.7 eV on average, and was usually too wide."}, "notes": ["The least direct gap is taken within one spin.", "HSE06's band edges were sought on its k-mesh, at points where the ground state's bands lie at or near their edges, and where its own levels pointed to a narrower gap. So a place that symmetry doesn't fix is usually taken from those bands, and is only rough.", "Coordinates of k are in the reciprocal axes of the conventional cell.", "The remaining notes are on the crystal's structure and ground state.", "r²SCAN+rVV10 can choose the wrong magnetic order, or give one to a crystal that really has none."], "caution": "The crystal's structure or ground state is in some doubt; see the notes after the results.", "structure": {"cell": {"a": 5.568, "b": 7.726, "c": 12.464, "alpha": 77.7, "beta": 89.61, "gamma": 89.21}, "sites": [["Ni", "1a", 0, 0, 0], ["C", "2i", 0.0596, 0.6216, 0.1247], ["C", "2i", 0.1708, 0.995, 0.2283], ["C", "2i", 0.2162, 0.8934, 0.4299], ["C", "2i", 0.2846, 0.5074, 0.8896], ["C", "2i", 0.2982, 0.3339, 0.943], ["C", "2i", 0.3093, 0.8941, 0.3256], ["C", "2i", 0.3354, 0.8088, 0.5238], ["C", "2i", 0.3545, 0.2846, 0.5919], ["C", "2i", 0.4488, 0.2767, 0.4893], ["C", "2i", 0.4777, 0.1985, 0.6848], ["O", "2i", 0.0095, 0.9167, 0.7519], ["O", "2i", 0.1323, 0.4454, 0.4031], ["O", "2i", 0.2416, 0.9827, 0.1332], ["O", "2i", 0.2895, 0.9114, 0.918], ["O", "2i", 0.3848, 0.335, 0.3021], ["N", "2i", 0.0573, 0.5327, 0.8475], ["N", "2i", 0.0817, 0.2546, 0.9337], ["N", "2i", 0.3129, 0.3587, 0.3914], ["H", "2i", 0.0106, 0.3508, 0.196], ["H", "2i", 0.0472, 0.9619, 0.4341], ["H", "2i", 0.2424, 0.6389, 0.1476], ["H", "2i", 0.1878, 0.3557, 0.5977], ["H", "2i", 0.2067, 0.9072, 0.8481], ["H", "2i", 0.2664, 0.8104, 0.6051], ["H", "2i", 0.4122, 0.6127, 0.8784], ["H", "2i", 0.4471, 0.2618, 0.9868], ["H", "2i", 0.4379, 0.9774, 0.8992], ["H", "2i", 0.407, 0.2043, 0.7652]], "relaxed_in": "r²SCAN+rVV10", "starting_structure": "a measured one from the Crystallography Open Database"}, "values": {"band_gap_eV": 2.46, "gap_type": "between opposite spins", "valence_top_at": "zone-boundary point k = (0.5, 0, 0.5)", "conduction_bottom_at": "near k = (0.39, 0.27, −0.25)", "least_direct_gap_eV": 2.48, "least_direct_gap_at": "zone-boundary point k = (0.5, 0, 0.5)"}, "ground_state": {"method": "r²SCAN+rVV10", "program": "dft", "energy_above_hull_meV_per_atom": 292, "band_gap_eV": 1.31, "magnetic_order": "ferromagnetic", "kind_of_order_is_decided_in_this_method": false}, "notes_on_the_results": {"notes": ["The valence top is in the minority spin, and the conduction bottom in the other.", "At their nearest, the two edges' k-points lie 0.26 Å⁻¹ apart.", "The remaining notes are on the crystal's structure and ground state.", "Its volume ends 6% smaller than in the measured structure from which it began. The calculation leaves out thermal and zero-point expansion.", "The magnetic order is undecided, since the lowest states are too close to rank with confidence."]}, "run_times": {"this_property": ["HSE06 single point with band energies (57 atoms, 18 k-points, bands at 8 k-points, spin-polarised): 88 s on 32 vCPUs (Intel Xeon)."]}}